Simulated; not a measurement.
{"formula": "C13H16F3NO", "space_group": "P-1", "property": "electric field gradients and quadrupole couplings", "method": {"name": "r²SCAN+rVV10", "program": "dft", "known_error": "In our tests on 74 crystals, 83 quadrupole couplings of various elements lay typically 10% from the measured ones, and within 25% four times in five, though small ones can be far off."}, "notes": ["The gradients are for atoms at rest. Vzz is the tensor's principal value of largest size. A coupling is the size of eQVzz/h, for the isotope's tabulated quadrupole moment Q (Stone, IAEA, INDC(NDS)-0833, 2021). A site's number counts its element's sites in the structure's order.", "Our tests had no ²H, and no ¹⁴N in a molecule. Where water or a CH₃, NH₃ or NH₄ group turns, a measured coupling is an average, and can be far smaller.", "The remaining notes are on the crystal's structure and ground state.", "In a crystal of molecules, the gap in r²SCAN+rVV10 was typically 35 to 45% narrower than by G₀W₀ in our tests."], "caution": "Some of these results are doubtful; see the notes after them.", "values": {"sites": {"C1": {"Vzz_1e21_V_per_m2": -4.03, "asymmetry": 0.07}, "C2": {"Vzz_1e21_V_per_m2": 0.49, "asymmetry": 0.32}, "C3": {"Vzz_1e21_V_per_m2": 0.27, "asymmetry": 0.79}, "C4": {"Vzz_1e21_V_per_m2": -1.64, "asymmetry": 0.49}, "C5": {"Vzz_1e21_V_per_m2": -0.8, "asymmetry": 0.91}, "C6": {"Vzz_1e21_V_per_m2": -2.67, "asymmetry": 0.13}, "C7": {"Vzz_1e21_V_per_m2": -0.45, "asymmetry": 0.52}, "C8": {"Vzz_1e21_V_per_m2": 3.07, "asymmetry": 0.21}, "C9": {"Vzz_1e21_V_per_m2": 0.72, "asymmetry": 0.76}, "C10": {"Vzz_1e21_V_per_m2": 2.78, "asymmetry": 0.23}, "C11": {"Vzz_1e21_V_per_m2": 3.85, "asymmetry": 0.59}, "C12": {"Vzz_1e21_V_per_m2": 2.8, "asymmetry": 0.15}, "C13": {"Vzz_1e21_V_per_m2": 3.46, "asymmetry": 0.06}, "H1": {"Vzz_1e21_V_per_m2": 2.65, "asymmetry": 0.05, "isotope": "2H", "quadrupole_coupling_size_MHz": 0.183, "highest_NQR_line_MHz": 0.14}, "H2": {"Vzz_1e21_V_per_m2": 3.12, "asymmetry": 0.21, "isotope": "2H", "quadrupole_coupling_size_MHz": 0.215, "highest_NQR_line_MHz": 0.173}, "H3": {"Vzz_1e21_V_per_m2": 2.72, "asymmetry": 0.02, "isotope": "2H", "quadrupole_coupling_size_MHz": 0.188, "highest_NQR_line_MHz": 0.142}, "H4": {"Vzz_1e21_V_per_m2": 2.8, "asymmetry": 0.02, "isotope": "2H", "quadrupole_coupling_size_MHz": 0.193, "highest_NQR_line_MHz": 0.146}, "H5": {"Vzz_1e21_V_per_m2": 2.74, "asymmetry": 0.02, "isotope": "2H", "quadrupole_coupling_size_MHz": 0.19, "highest_NQR_line_MHz": 0.143}, "H6": {"Vzz_1e21_V_per_m2": 2.82, "asymmetry": 0.02, "isotope": "2H", "quadrupole_coupling_size_MHz": 0.195, "highest_NQR_line_MHz": 0.147}, "H7": {"Vzz_1e21_V_per_m2": 2.79, "asymmetry": 0.03, "isotope": "2H", "quadrupole_coupling_size_MHz": 0.193, "highest_NQR_line_MHz": 0.146}, "H8": {"Vzz_1e21_V_per_m2": 2.7, "asymmetry": 0.02, "isotope": "2H", "quadrupole_coupling_size_MHz": 0.187, "highest_NQR_line_MHz": 0.141}, "H9": {"Vzz_1e21_V_per_m2": 2.71, "asymmetry": 0.02, "isotope": "2H", "quadrupole_coupling_size_MHz": 0.187, "highest_NQR_line_MHz": 0.142}, "H10": {"Vzz_1e21_V_per_m2": 2.89, "asymmetry": 0.06, "isotope": "2H", "quadrupole_coupling_size_MHz": 0.2, "highest_NQR_line_MHz": 0.153}, "H11": {"Vzz_1e21_V_per_m2": 2.7, "asymmetry": 0.03, "isotope": "2H", "quadrupole_coupling_size_MHz": 0.187, "highest_NQR_line_MHz": 0.141}, "H12": {"Vzz_1e21_V_per_m2": 2.91, "asymmetry": 0.06, "isotope": "2H", "quadrupole_coupling_size_MHz": 0.201, "highest_NQR_line_MHz": 0.154}, "H13": {"Vzz_1e21_V_per_m2": 2.88, "asymmetry": 0.06, "isotope": "2H", "quadrupole_coupling_size_MHz": 0.199, "highest_NQR_line_MHz": 0.152}, "H14": {"Vzz_1e21_V_per_m2": 2.81, "asymmetry": 0.04, "isotope": "2H", "quadrupole_coupling_size_MHz": 0.194, "highest_NQR_line_MHz": 0.148}, "H15": {"Vzz_1e21_V_per_m2": 2.73, "asymmetry": 0.02, "isotope": "2H", "quadrupole_coupling_size_MHz": 0.189, "highest_NQR_line_MHz": 0.143}, "H16": {"Vzz_1e21_V_per_m2": 2.76, "asymmetry": 0.01, "isotope": "2H", "quadrupole_coupling_size_MHz": 0.19, "highest_NQR_line_MHz": 0.143}, "O": {"Vzz_1e21_V_per_m2": -14.8, "asymmetry": 0.3, "isotope": "17O", "quadrupole_coupling_size_MHz": 9.14, "highest_NQR_line_MHz": 2.7}, "N": {"Vzz_1e21_V_per_m2": -7.53, "asymmetry": 0.41, "Vzz_axis": "at 89° to the line to its nearest atom, an H", "isotope": "14N", "quadrupole_coupling_size_MHz": 3.72, "highest_NQR_line_MHz": 3.17}, "F1": {"Vzz_1e21_V_per_m2": 27.1, "asymmetry": 0.05}, "F2": {"Vzz_1e21_V_per_m2": 27.2, "asymmetry": 0.05}, "F3": {"Vzz_1e21_V_per_m2": 27.5, "asymmetry": 0.06}}}, "structure": {"cell": {"a": 4.705, "b": 11.365, "c": 12.528, "alpha": 101.86, "beta": 99.71, "gamma": 102.66}, "sites": [["C", "2i", 0.0865, 0.3963, 0.1921], ["C", "2i", 0.1046, 0.6892, 0.5303], ["C", "2i", 0.1334, 0.8574, 0.424], ["C", "2i", 0.1673, 0.3199, 0.0949], ["C", "2i", 0.1704, 0.0287, 0.3221], ["C", "2i", 0.1919, 0.1991, 0.0941], ["C", "2i", 0.1896, 0.7315, 0.4296], ["C", "2i", 0.2367, 0.3727, 0.0087], ["C", "2i", 0.2391, 0.905, 0.3286], ["C", "2i", 0.2895, 0.134, 0.0067], ["C", "2i", 0.2879, 0.0803, 0.2317], ["C", "2i", 0.3368, 0.3077, 0.9226], ["C", "2i", 0.3646, 0.1884, 0.9222], ["H", "2i", 0.0688, 0.9792, 0.6894], ["H", "2i", 0.0821, 0.8556, 0.7997], ["H", "2i", 0.1063, 0.1498, 0.5847], ["H", "2i", 0.1358, 0.327, 0.4746], ["H", "2i", 0.0657, 0.6618, 0.3523], ["H", "2i", 0.1632, 0.6027, 0.5367], ["H", "2i", 0.2188, 0.7595, 0.6082], ["H", "2i", 0.1338, 0.8356, 0.2491], ["H", "2i", 0.2445, 0.9263, 0.5037], ["H", "2i", 0.2165, 0.4659, 0.0099], ["H", "2i", 0.2791, 0.0988, 0.4013], ["H", "2i", 0.3047, 0.0402, 0.0053], ["H", "2i", 0.3914, 0.35, 0.8561], ["H", "2i", 0.4406, 0.1355, 0.8557], ["H", "2i", 0.4265, 0.737, 0.4321], ["H", "2i", 0.4801, 0.9161, 0.3393], ["O", "2i", 0.4733, 0.9319, 0.7906], ["N", "2i", 0.1192, 0.144, 0.1804], ["F", "2i", 0.0535, 0.5064, 0.1746], ["F", "2i", 0.1719, 0.6611, 0.7859], ["F", "2i", 0.2982, 0.4234, 0.2873]], "relaxed_in": "r²SCAN+rVV10", "starting_structure": "a measured one from the Crystallography Open Database"}, "ground_state": {"method": "r²SCAN+rVV10", "program": "dft", "energy_above_hull_meV_per_atom": 184, "magnetic_order": "none"}, "notes_on_the_results": {"notes": ["By Löwdin's projections, N's p orbital along the axis of Vzz holds 1.60 electrons, and the two across it 1.24 each on average. These counts move charge from anions to cations, so they compare only between sites with like neighbours, and to about 0.03 electron. In our tests such counts followed large changes of a gradient, but not always those of about 10%.", "Where the asymmetry is near 1, Vzz's sign and axis say little.", "The remaining notes are on the crystal's structure and ground state.", "Its volume ends 6% smaller than in the measured structure from which it began. The calculation leaves out thermal and zero-point expansion."]}, "run_times": {"this_property": ["r²SCAN+rVV10 single point with electric field gradients (68 atoms, 80 k-points): 32 s on 16 vCPUs (AMD EPYC).", "r²SCAN+rVV10 single point (68 atoms, 80 k-points): 48 s on 16 vCPUs (AMD EPYC).", "Together these used 21 vCPU-minutes."]}}